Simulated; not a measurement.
{"formula": "Mg5Rh2", "space_group": "Ibam", "property": "Bader charges", "method": {"name": "r²SCAN, with Bader's analysis of the density", "program": "our DFT code", "known_error": "In our tests on over 100 crystals, our DFT code's and VASP's mean charges of an element differed by 0.01 e in the median, and by about 0.3 e at most, in perchlorates, where our DFT code's match a calculation with all the electrons."}, "notes": ["A Bader charge is not an oxidation state: in a salt it's usually smaller, and in an alloy it also counts how the atoms share the space.", "Our own script averages the atoms' charges, and gives any maximum of the density on a bond between two like atoms of a non-metal or metalloid to those atoms.", "Electrons between the atoms, as in an electride, count as an atom's unless the density has a maximum there."], "values": {"mean_charges_e": {"Mg": 1.48, "Rh": -3.69}, "mean_basin_volumes_Å3": {"Mg": 6.8, "Rh": 44.9}}, "structure": {"cell": {"a": 6.698, "b": 12.934, "c": 5.722}, "sites": [["Mg", "4a", 0, 0, 0.25], ["Mg", "8g", 0, 0.232, 0.25], ["Mg", "8j", 0.1541, 0.4177, 0], ["Rh", "8j", 0.2352, 0.6243, 0]], "relaxed_in": "r²SCAN", "starting_structure": "a calculated one from the Alexandria database"}, "ground_state": {"method": "r²SCAN", "program": "our DFT code", "energy_above_hull_meV_per_atom": 49, "magnetic_order": "none"}, "notes_on_the_results": {"notes": ["The remaining notes are on the crystal's structure and ground state.", "Another structure of this formula, a measured one (COD 1523603) in space group P6_3/mmc, lies 39 meV per atom below the crystal."]}, "run_times": {"this_property": ["Our DFT code, r²SCAN single point with Bader charges (14 atoms, 360 k-points): 7 s on 16 vCPUs (AMD EPYC)."]}}